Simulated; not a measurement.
{"reaction": "[Ba(H₂O)₉]²⁺ + C₂H₆O₇P₂²⁻ ⇌ [Ba(C₂H₆O₇P₂)(H₂O)₇] + 2 H₂O", "what": "Binding of C₂H₆O₇P₂²⁻, to give Ba(II) with 1 × 1-hydroxyethane-1,1-diphosphonate, at a net charge of 0", "ligand": {"name": "1-hydroxyethane-1,1-diphosphonate", "as_a_neutral_molecule": "C₂H₈O₇P₂", "SMILES_without_its_movable_protons,_and_with_its_donors_numbered": "[O-:1]P([O-:2])(=[O:3])C(C)([O-:7])P([O-:4])([O-:5])=[O:6]"}, "about": "An equilibrium in water at 25 °C and infinite dilution, of the sort that decides what wet etches, cleans and polishes dissolve and keep in solution. A complex here has one central atom, and is given in its lowest form found, with whatever number of bound waters that has. Ions and ligands are crossed to fill series, so many of these species would really precipitate, polymerise or react further, or form too slowly to be seen, and none of that is considered.", "series": ["Binding of C₂H₆O₇P₂²⁻, to give M(II) with 1 × 1-hydroxyethane-1,1-diphosphonate, at a net charge of 0", "Binding of L, with a charge of −2, to give Ba(II) with 1 × L, at a net charge of 0", "Binding of C₂H₆O₇P₂²⁻, to give Ba(II) with n × 1-hydroxyethane-1,1-diphosphonate, at a net charge of +2 − 2n"], "method": {"solvent": "There are two models of the water, both inside a continuum. The fuller one gives each solute 12 explicit outer waters, beyond any that are bound to its centre. The other has no outer waters. The continuum has no hydrogen bonds, and hydrates small or highly charged ions too weakly, so without outer waters a reaction that neutralises charge is often too favourable by many powers of ten.", "structures": "The learned potential OrbMol-v2, with a cheap continuum and corrections from DFT, searched the number of bound waters, the donors, the protons' places, the shape and the conformation. The lowest forms were then relaxed in B3LYP-D4 by PySCF, in C-PCM water with SMD's radii, with def2-SVP on H to F, def2-TZVP on heavier atoms (less the main groups' f functions), and diffuse functions on N, chalcogens and halogens. They were ranked by their free energy in ωB97M-V, the main method, less 8 kJ/mol for each bound water, which is our estimate of its gain from outer waters. The lowest was given outer waters, as were any close second and any likely form with one or two more bound waters, which may last only among outer ones. The lowest of those was then taken, by that method and the potential's vibrations, or by DFT's own where those were in doubt. It's used in every method. The model with no outer waters uses the form from which that cluster was begun, which needn't be its own lowest. Except under its clusters, a species is described below as it is with no outer waters.", "outer_waters": "The learned potential searched about 250 arrangements of the outer waters on that form, and B3LYP-D4 relaxed the whole of the likeliest cluster in which the solute keeps its protons and ligands. Its vibrations are from one-sided differences of DFT's forces, less the potential's estimate of their anharmonic error. A solute X has the chemical potential of X(H₂O)₁₂, less that of (H₂O)₁₂ at a twelfth of the liquid's concentration. One minimum so stands for the liquid's many arrangements. Bound waters may come off as it relaxes, which leaves more than 12 outer ones, and those further ones are subtracted at water's own chemical potential. The solute's conformation isn't searched again among the waters, so it may keep an inner hydrogen bond that they would really open. A free ligand, or an ion with only water's ligands, usually has the mean of two or three independent searches. Any CCSD(T) value with outer waters is ωB97M-V's, plus what CCSD(T) changes in the reaction without them, in which each proton is for this counted as H₃O⁺ less H₂O. There is none if a species has another form among the waters.", "free_energies": "All methods share the terms for nuclear motion: a rigid rotor with B3LYP-D4's unscaled harmonic vibrations, from differences of its forces, with Grimme's free-rotor entropy for modes under about 100 cm⁻¹. Small imaginary wavenumbers, which waters' nearly free turns often give, count as real. The terms include the spin's multiplicity and the symmetry number, which for a complex and its clusters is that of its donors on the nearest ideal polyhedron, halved if it's chiral and its ligand isn't. A linear complex has the whole molecule's, if that is larger. Other forms, conformers and orbital degeneracy aren't counted. Solutes are at 1 mol/L, and water is the pure liquid.", "open_forms": "Where one of the free ligand's lowest forms was closed by a hydrogen bond from an acidic OH, its open conformers were searched too, and the lowest was also given outer waters, unless it lay far higher.", "energies": "Final energies are single points by PySCF, in the def2-TZVPD basis with density fitting, in SMD's continuum of water at 25 °C, with SMD18's radii for Br and I and at least 2 Å for each metal. Elements past Kr have def2's scalar-relativistic core potentials, and there is no other relativity, no spin–orbit coupling and no counterpoise correction. The second continuum is C-PCM, with 1.2 times the van der Waals radii (1.32 Å for H, and at least 2.4 Å for metals) and no surface tensions. The values in a vacuum are on the same structures. There most ions with two or more negative charges don't bind their last electrons, which only the basis holds in. Ba's radius in SMD is set to 2.68 Å, from Mantina and colleagues (doi:10.1021/jp8111556), in place of PySCF's default of 2.49 Å.", "water": "With outer waters, a water molecule's chemical potential is the step from (H₂O)₁₂ to (H₂O)₁₃, by the means of about 16 searches of each. Without them, it's that of one molecule in the continuum, at 55.34 mol/L.", "properties": "Charges, spins and Wiberg's bond orders are of ωB97M-V's orbitals in SMD, in intrinsic atomic orbitals that are built on the free atoms' Hartree–Fock orbitals. The frontier levels are that calculation's too, where the lowest empty one is often a diffuse state, and the dipole is about the centre of mass.", "tests": "Of 464 species that were searched again with twice the starts, 13 came out over 14 kJ/mol lower with outer waters, which is 2.5 powers of ten in a constant, and 13 as much higher. The largest fall was 25 kJ/mol. Of 925 searches of outer waters on ions that had several, 1 ended over 25 kJ/mol above their middle one, or the lower of two. Such a stray is left out, but wouldn't be noticed in a complex with a ligand, which nearly always has only one. In 189 reactions with no outer waters, ωB97M-V/def2-QZVPPD was 2.9 kJ/mol from the main method on average (4.2% of their free energies' mean size). In 189 reactions with no outer waters, ωB97M-V by Psi4 was 0.9 kJ/mol from the main method on average (1.3% of their free energies' mean size).", "runs": "The runs below include those on rival forms, whose warnings needn't apply to the forms that are used."}, "results": [{"model": "with 12 outer waters", "equation": "[Ba(H₂O)₉]²⁺ + C₂H₆O₇P₂²⁻ ⇌ [Ba(C₂H₆O₇P₂)(H₂O)₇] + 2 H₂O", "known_error": "Against 553 binding constants that were measured, or follow from measured constants, ωB97M-V's values with 12 outer waters were 2.5 powers of ten off on average (50% of their mean size), with a mean error of +1.8. The other methods' average misses were: PBE0-D3(BJ) 3.3, r²SCAN-D4 2.9, CCSD(T) 2.5 (on 131). Between like-charged cases that differ only in the ion or the ligand, the 2741 changes were off by 67% of their measured mean size, and 92% of the 1754 of a power of ten or more had the right sign. Within one oxidation state, the 2708 changes were off by 67% of their measured mean size, and 92% of the 1736 of a power of ten or more had the right sign. The check of ωB97M-V, whose marks were 2 powers of ten, 50% and 85%, was missed. For the 172 with a ligand that we class, like this one, as binding by two donors, the mean error was +2.3, with a standard deviation of 1.8. For the 77 with this case's charges, the mean error was +2.1, with a standard deviation of 2.1. For the 10 with this ion, the mean error was +0.8, with a standard deviation of 3.5. For the 5 with this ligand, the mean error was +2.5, with a standard deviation of 1.8.", "scatter": "Independent searches of one solute's outer waters scatter by about 6 kJ/mol, which here is a standard deviation of about 1.4 in the value.", "log₁₀ K of binding": {"ωB97M-V": 2.3, "PBE0-D3(BJ)": 3.8, "r²SCAN-D4": 2.7}, "agreement": "The 3 methods agree in sign, and span 1.5, or 65% of ωB97M-V's value. They share the structures and the model of the water, whose errors aren't in that spread."}, {"model": "with no outer waters", "equation": "[Ba(H₂O)₉]²⁺ + C₂H₆O₇P₂²⁻ ⇌ [Ba(C₂H₆O₇P₂)(H₂O)₇] + 2 H₂O", "known_error": "Against 553 binding constants that were measured, or follow from measured constants, ωB97M-V's values with no outer waters were 9.3 powers of ten off on average (185% of their mean size), with a mean error of +9.3. The other methods' average misses were: PBE0-D3(BJ) 10.0, r²SCAN-D4 10.1, LC-ωPBE-D3(BJ) 10.4, CCSD(T) 9.1 (on 188). Between like-charged cases that differ only in the ion or the ligand, the 2741 changes were off by 121% of their measured mean size, and 93% of the 1754 of a power of ten or more had the right sign. Within one oxidation state, the 2708 changes were off by 120% of their measured mean size, and 93% of the 1736 of a power of ten or more had the right sign. The check of ωB97M-V, whose marks were 2 powers of ten, 50% and 85%, was missed. For the 172 with a ligand that we class, like this one, as binding by two donors, the mean error was +9.8, with a standard deviation of 4.6. For the 77 with this case's charges, the mean error was +10.2, with a standard deviation of 3.4. For the 10 with this ion, the mean error was +4.3, with a standard deviation of 5.2. For the 5 with this ligand, the mean error was +17.5, with a standard deviation of 4.3.", "log₁₀ K of binding": {"ωB97M-V": 8.5, "PBE0-D3(BJ)": 9.7, "r²SCAN-D4": 8.9, "LC-ωPBE-D3(BJ)": 9.3}, "agreement": "The 4 methods agree in sign, and span 1.2, or 14% of ωB97M-V's value. They share the structures and the model of the water, whose errors aren't in that spread.", "in_another_continuum": {"ωB97M-V in C-PCM": 12.2}}], "free_energy's_parts_kJ_per_mol": {"ωB97M-V energy in a vacuum": -1318.5, "ωB97M-V SMD solvation": 1241.2, "B3LYP-D4 nuclear motion, with spin and symmetry": 28.4, "total with no outer waters": -48.8, "ωB97M-V change to the model with outer waters": 35.9, "total with 12 outer waters": -12.9}, "species": [{"species": "[Ba(H₂O)₉]²⁺", "spin": "singlet", "coordination_number": 9, "shape": "tricapped trigonal prismatic", "bonds_to_the_centre": [{"donor": "H₂O", "B3LYP-D4_lengths_Å": [2.837, 2.84, 2.84, 2.843, 2.843, 2.843, 2.853, 2.855, 2.857], "ωB97M-V_bond_orders": [0.04, 0.04, 0.04, 0.04, 0.04, 0.04, 0.04, 0.04, 0.04]}], "ωB97M-V_charges_e": {"Ba": 1.83, "H₂O, on average": 0.02}, "most_positive_proton": {"on": "O", "ωB97M-V_charge_e": 0.421, "B3LYP-D4_bond_length_Å": 0.969}, "ωB97M-V_levels_eV": {"highest filled": -11.929, "lowest empty": 0.195}, "ωB97M-V_dipole_D": 3.7, "ωB97M-V_SMD_solvation_energy_kJ_per_mol": -777.5, "B3LYP-D4_zero_point_energy_kJ_per_mol": 541.3, "B3LYP-D4_symmetric_stretch_of_the_bonds_to_the_centre_cm⁻¹": 205, "symmetry_number": 6, "searched": {"relaxations by the learned potential": 132, "constitutions ranked by DFT": 6, "forms that DFT began to relax": 6}, "other_forms": [{"form": "[Ba(H₂O)₈]²⁺", "spin": "singlet", "shape": "square antiprismatic", "donors": {"H₂O": 8}, "free_energy_above_it_with_no_outer_waters_kJ_per_mol": {"ωB97M-V": -0.6, "PBE0-D3(BJ)": -3.5, "r²SCAN-D4": 1.4, "LC-ωPBE-D3(BJ)": -4.7}}, {"form": "[Ba(H₂O)₇]²⁺", "spin": "singlet", "shape": "capped trigonal prismatic", "donors": {"H₂O": 7}, "free_energy_above_it_with_no_outer_waters_kJ_per_mol": {"ωB97M-V": 2.5, "PBE0-D3(BJ)": -2.9, "r²SCAN-D4": 5.3, "LC-ωPBE-D3(BJ)": -4.9}}], "forms_compared_with_outer_waters": {"about": "Each is from its own search, and as DFT left it. Their free energies are by ωB97M-V and the learned potential's vibrations, and are unsure by about 10 kJ/mol. ", "forms": [{"form": "[Ba(H₂O)₉]²⁺", "spin": "singlet", "shape": "capped square antiprismatic", "donors": {"H₂O": 9}, "free_energy_kJ_per_mol": 0}, {"form": "[Ba(H₂O)₈]²⁺", "spin": "singlet", "shape": "square antiprismatic", "donors": {"H₂O": 8}, "free_energy_kJ_per_mol": 4}]}, "its_clusters_with_outer_waters": [{"hydrogen_bonds_given_to_the_outer_waters": 17, "hydrogen_bonds_taken_from_them": 6, "ωB97M-V_charge_on_them_e": 0.55, "B3LYP-D4_bonds_to_the_centre_Å": {"H₂O": [2.805, 2.842, 2.847, 2.872, 2.889, 2.909, 2.936, 2.967, 2.967]}, "ωB97M-V_chemical_potential_less_that_with_no_outer_waters_kJ_per_mol": 20.3}, {"hydrogen_bonds_given_to_the_outer_waters": 15, "hydrogen_bonds_taken_from_them": 7, "ωB97M-V_charge_on_them_e": 0.37, "B3LYP-D4_bonds_to_the_centre_Å": {"H₂O": [2.824, 2.869, 2.894, 2.898, 2.91, 2.918, 2.924, 2.926, 2.927]}, "ωB97M-V_chemical_potential_less_that_with_no_outer_waters_kJ_per_mol": 21.2}]}, {"species": "C₂H₆O₇P₂²⁻", "spin": "singlet", "the_ligands'_movable_protons_are_on": {"phosphoryl O": 2, "alcohol O": 1}, "most_positive_proton": {"on": "O", "ωB97M-V_charge_e": 0.421, "B3LYP-D4_bond_length_Å": 0.972}, "ωB97M-V_most_negative_donor's_charge_e": -1.14, "ωB97M-V_levels_eV": {"highest filled": -9.209, "lowest empty": 0.97}, "ωB97M-V_dipole_D": 12.96, "ωB97M-V_SMD_solvation_energy_kJ_per_mol": -886.7, "B3LYP-D4_zero_point_energy_kJ_per_mol": 276.3, "symmetry_number": 1, "searched": {"relaxations by the learned potential": 528, "constitutions ranked by DFT": 3, "forms that DFT began to relax": 5}, "other_forms": [{"form": "C₂H₆O₇P₂²⁻", "spin": "singlet", "the_ligands'_movable_protons_are_on": {"phosphoryl O": 2, "alcohol O": 1}, "conformation": "closed by a hydrogen bond from an acidic OH to another of its oxygens", "free_energy_above_it_with_no_outer_waters_kJ_per_mol": {"ωB97M-V": -16.5, "PBE0-D3(BJ)": -21.4, "r²SCAN-D4": -20.1, "LC-ωPBE-D3(BJ)": -18.7}}], "forms_compared_with_outer_waters": {"about": "Each is from its own search, and as DFT left it. Their free energies are by ωB97M-V and the learned potential's vibrations, and are unsure by about 10 kJ/mol. ", "forms": [{"form": "C₂H₆O₇P₂²⁻", "spin": "singlet", "the_ligands'_movable_protons_are_on": {"phosphoryl O": 2, "alcohol O": 1}, "free_energy_kJ_per_mol": 0}, {"form": "C₂H₆O₇P₂²⁻", "spin": "singlet", "the_ligands'_movable_protons_are_on": {"phosphoryl O": 2, "alcohol O": 1}, "conformation": "closed by a hydrogen bond from an acidic OH to another of its oxygens", "free_energy_kJ_per_mol": 5}]}, "its_clusters_with_outer_waters": [{"hydrogen_bonds_given_to_the_outer_waters": 3, "hydrogen_bonds_taken_from_them": 12, "ωB97M-V_charge_on_them_e": -0.51, "ωB97M-V_chemical_potential_less_that_with_no_outer_waters_kJ_per_mol": -48.8}, {"hydrogen_bonds_given_to_the_outer_waters": 3, "hydrogen_bonds_taken_from_them": 10, "ωB97M-V_charge_on_them_e": -0.44, "ωB97M-V_chemical_potential_less_that_with_no_outer_waters_kJ_per_mol": -50.6}, {"hydrogen_bonds_given_to_the_outer_waters": 2, "hydrogen_bonds_taken_from_them": 11, "ωB97M-V_charge_on_them_e": -0.51, "ωB97M-V_chemical_potential_less_that_with_no_outer_waters_kJ_per_mol": -40.6}]}, {"species": "[Ba(C₂H₆O₇P₂)(H₂O)₇]", "spin": "singlet", "coordination_number": 9, "shape": "tricapped trigonal prismatic", "bonds_to_the_centre": [{"donor": "phosphoryl O of C₂H₆O₇P₂", "B3LYP-D4_lengths_Å": [2.699, 2.821], "ωB97M-V_bond_orders": [0.06, 0.04]}, {"donor": "H₂O", "B3LYP-D4_lengths_Å": [2.844, 2.849, 2.854, 2.858, 2.863, 2.895, 2.981], "ωB97M-V_bond_orders": [0.04, 0.04, 0.04, 0.04, 0.04, 0.04, "under 0.03"]}], "ωB97M-V_charges_e": {"Ba": 1.81, "C₂H₆O₇P₂": -1.75, "H₂O, on average": -0.01}, "the_ligands'_movable_protons_are_on": {"phosphoryl O": 2, "alcohol O": 1}, "most_positive_proton": {"on": "O", "ωB97M-V_charge_e": 0.43, "B3LYP-D4_bond_length_Å": 0.973}, "ωB97M-V_levels_eV": {"highest filled": -9.739, "lowest empty": 0.319}, "ωB97M-V_dipole_D": 26.94, "ωB97M-V_SMD_solvation_energy_kJ_per_mol": -361.3, "B3LYP-D4_zero_point_energy_kJ_per_mol": 712.4, "symmetry_number": 1, "searched": {"relaxations by the learned potential": 308, "constitutions ranked by DFT": 32, "forms that DFT began to relax": 9}, "other_forms": [{"form": "[Ba(C₂H₆O₇P₂)(H₂O)₅]", "spin": "singlet", "shape": "dodecahedral", "donors": {"phosphoryl O of C₂H₆O₇P₂": 2, "alcohol OH of C₂H₆O₇P₂": 1, "H₂O": 5}, "the_ligands'_movable_protons_are_on": {"phosphoryl O": 2, "alcohol O, bound to the centre": 1}, "free_energy_above_it_with_no_outer_waters_kJ_per_mol": {"ωB97M-V": -15.7, "PBE0-D3(BJ)": -14.0, "r²SCAN-D4": -9.9, "LC-ωPBE-D3(BJ)": -21.0}}, {"form": "[Ba(C₂H₆O₇P₂)(H₂O)₆]", "spin": "singlet", "shape": "capped square antiprismatic", "donors": {"phosphoryl O of C₂H₆O₇P₂": 2, "alcohol OH of C₂H₆O₇P₂": 1, "H₂O": 6}, "the_ligands'_movable_protons_are_on": {"phosphoryl O": 2, "alcohol O, bound to the centre": 1}, "free_energy_above_it_with_no_outer_waters_kJ_per_mol": {"ωB97M-V": -5.2, "PBE0-D3(BJ)": -2.6, "r²SCAN-D4": -1.7, "LC-ωPBE-D3(BJ)": -6.6}}], "B3LYP-D4_harmonic_wavenumbers_cm⁻¹": "20 29 34 41 43 49 50 57 63 64 67 76 80 85 89 91 96 101 103 113 126 151 156 159 164 166 171 173 177 181 186 192 196 197 201 215 227 236 238 257 261 266 280 287 297 299 305 315 318 322 340 348 380 390 418 430 443 451 462 497 518 530 623 663 671 685 723 778 818 829 924 983 1046 1060 1083 1104 1136 1141 1179 1217 1306 1384 1436 1443 1574 1575 1576 1578 1580 1605 1607 3040 3125 3144 3356 3438 3468 3498 3749 3751 3766 3768 3769 3770 3822 3822 3823 3845 3847 3849 3849", "B3LYP-D4_atoms_Å": "Ba 0.000 0.000 0.000; O 1.409 -2.161 -0.794; P 1.402 -3.434 -1.600; O 0.951 -4.673 -0.666; O 2.668 -3.828 -2.295; C -0.005 -3.341 -2.821; C -0.120 -4.644 -3.616; O 0.330 -2.251 -3.697; P -1.580 -2.972 -1.899; O -2.784 -3.481 -2.846; O -1.699 -1.486 -1.692; O -1.625 -3.854 -0.673; H -0.856 -4.524 -4.425; H 0.852 -4.903 -4.059; H -0.447 -5.474 -2.975; O 1.910 -0.567 2.037; O -1.126 2.456 -0.932; O -2.976 0.002 0.173; O 2.105 1.908 -0.129; O -1.066 -2.230 1.507; O 0.848 0.296 -2.718; O -0.513 1.554 2.338; H -0.604 3.092 -1.445; H -2.837 -0.606 -0.588; H 2.155 -1.486 2.224; H -0.627 1.128 3.202; H -1.303 -2.889 0.811; H 2.380 2.409 0.654; H 0.650 -0.586 -3.108; H -0.271 -2.252 -4.461; H -1.211 2.227 2.304; H 2.160 2.543 -0.860; H 0.000 -4.559 -0.411; H -3.501 0.735 -0.180; H -2.975 -2.891 -3.595; H 1.867 -0.141 2.907; H -2.003 2.468 -1.346; H 0.370 0.930 -3.273; H -0.414 -2.683 2.062", "forms_compared_with_outer_waters": {"about": "Each is from its own search, and as DFT left it. Their free energies are by ωB97M-V and the learned potential's vibrations, and are unsure by about 10 kJ/mol. ", "forms": [{"form": "[Ba(C₂H₆O₇P₂)(H₂O)₇]", "spin": "singlet", "shape": "capped square antiprismatic", "donors": {"phosphoryl O of C₂H₆O₇P₂": 2, "H₂O": 7}, "the_ligands'_movable_protons_are_on": {"phosphoryl O": 2, "alcohol O": 1}, "free_energy_kJ_per_mol": 0}, {"form": "[Ba(C₂H₆O₇P₂)(H₂O)₅]", "spin": "singlet", "shape": "dodecahedral", "donors": {"phosphoryl O of C₂H₆O₇P₂": 2, "alcohol OH of C₂H₆O₇P₂": 1, "H₂O": 5}, "the_ligands'_movable_protons_are_on": {"phosphoryl O": 2, "alcohol O, bound to the centre": 1}, "free_energy_kJ_per_mol": 32}]}, "its_clusters_with_outer_waters": [{"hydrogen_bonds_given_to_the_outer_waters": 10, "hydrogen_bonds_taken_from_them": 10, "ωB97M-V_charge_on_them_e": -0.03, "B3LYP-D4_bonds_to_the_centre_Å": {"phosphoryl O of C₂H₆O₇P₂": [2.713, 2.799], "H₂O": [2.867, 2.902, 2.914, 2.918, 2.929, 2.941, 2.959]}, "ωB97M-V_chemical_potential_less_that_with_no_outer_waters_kJ_per_mol": -8.1}], "the_first_cluster's_B3LYP-D4_atoms_Å": "Ba 0.000 0.000 0.000; O 1.575 -2.159 -0.832; P 1.555 -3.433 -1.643; O 1.048 -4.668 -0.744; O 2.854 -3.842 -2.275; C 0.220 -3.288 -2.926; C 0.138 -4.566 -3.769; O 0.601 -2.175 -3.750; P -1.400 -2.953 -2.073; O -2.527 -3.272 -3.171; O -1.483 -1.492 -1.712; O -1.552 -3.948 -0.945; H -0.579 -4.424 -4.590; H 1.123 -4.794 -4.200; H -0.190 -5.425 -3.167; O 2.160 -0.649 1.869; O -0.684 2.292 -1.642; O -2.762 0.715 0.285; O 1.886 2.209 0.464; O -0.996 -2.391 1.343; O 1.214 0.227 -2.639; O -0.541 1.497 2.494; H 0.103 2.799 -1.964; H -3.251 0.637 -0.567; H 2.945 -0.703 1.274; H -1.283 1.174 3.062; H -1.188 -3.035 0.626; H 2.104 2.223 1.422; H 1.050 -0.670 -3.023; H -0.167 -1.900 -4.308; H -0.821 2.385 2.222; H 1.561 3.098 0.256; H 0.073 -4.590 -0.577; H -3.127 1.486 0.775; H -2.480 -2.607 -3.904; H 2.317 0.108 2.470; H -1.274 2.950 -1.244; H 0.761 0.843 -3.234; H -0.251 -2.767 1.870; O -3.734 -0.024 -2.176; H -3.361 0.565 -2.862; H -2.998 -0.669 -2.039; O 1.280 -3.093 2.695; H 1.679 -2.209 2.494; H 1.226 -3.136 3.661; O 1.556 3.511 -2.662; H 2.325 2.963 -2.403; H 1.768 4.404 -2.348; O -1.726 -1.301 -4.909; H -1.799 -0.369 -4.590; H -1.856 -1.272 -5.868; O -1.933 1.278 -3.908; H -2.019 2.008 -4.540; H -1.453 1.652 -3.129; O -3.379 -1.287 2.099; H -3.307 -0.609 1.386; H -2.551 -1.807 1.968; O -2.770 0.678 3.829; H -2.869 0.479 4.771; H -3.030 -0.143 3.327; O 3.357 -6.396 -3.057; H 3.168 -5.472 -2.753; H 4.016 -6.731 -2.432; O 3.962 -1.004 -0.193; H 3.981 -0.176 -0.713; H 3.171 -1.487 -0.538; O 2.057 1.774 3.196; H 1.070 1.731 3.179; H 2.309 2.253 3.999; O 3.456 1.488 -1.694; H 2.759 0.938 -2.121; H 3.042 1.761 -0.844; O -3.753 2.611 2.064; H -3.469 2.043 2.815; H -3.232 3.423 2.155"}], "run_times": ["a search by a learned potential (OrbMol-v2, with a cheap continuum), with single points and forces by B3LYP-D4 in C-PCM water in PySCF (31 atoms): 397 s on 8 vCPUs (Intel Xeon).", "relaxation of the likeliest forms by B3LYP-D4 in C-PCM water, in PySCF, 3 runs (17 to 31 atoms): 205 to 2,583 s each on 8 vCPUs (AMD EPYC).", "a search by a learned potential (OrbMol-v2, with a cheap continuum), with single points by B3LYP-D4 in C-PCM water in PySCF (3 atoms): 18 s on 8 vCPUs (AMD EPYC).", "relaxation of the likeliest forms by B3LYP-D4 in C-PCM water, in PySCF (3 atoms): 17 s on 4 vCPUs (AMD EPYC).", "vibrations by B3LYP-D4 in C-PCM water, in PySCF (3 atoms): 5 s on 4 vCPUs (AMD EPYC).", "def2-TZVPD single points in PySCF, in four functionals in SMD water, and in ωB97M-V also in C-PCM and a vacuum, 10 runs (3 to 31 atoms): 11 to 1,413 s each on 4 vCPUs (AMD EPYC, Intel Xeon).", "vibrations by B3LYP-D4 in C-PCM water, in PySCF, 5 runs (17 to 28 atoms): 278 to 1,017 s each on 16 vCPUs (AMD EPYC).", "a search of outer waters by a learned potential (OrbMol-v2, with a cheap continuum), 12 runs (53 to 75 atoms): 618 to 2,378 s each on 32 vCPUs (AMD EPYC, Intel Xeon).", "relaxation with outer waters by B3LYP-D4 in C-PCM water, in PySCF, 10 runs (53 to 64 atoms): 677 to 1,693 s each on 16 vCPUs (AMD EPYC, Intel Xeon).", "def2-TZVPD single points in PySCF, in three functionals in SMD water, 10 runs (53 to 64 atoms): 619 to 1,557 s each on 32 vCPUs (AMD EPYC, Intel Xeon).", "vibrations with outer waters by B3LYP-D4 in C-PCM water, in PySCF, 19 runs (53 to 75 atoms): 1,894 to 6,938 s each on 32 vCPUs (AMD EPYC, Intel Xeon).", "a search by a learned potential (OrbMol-v2, with a cheap continuum), with single points by B3LYP-D4 in C-PCM water in PySCF (17 atoms): 123 s on 16 vCPUs (AMD EPYC).", "a search by a learned potential (OrbMol-v2, with a cheap continuum), with single points and forces by B3LYP-D4 in C-PCM water in PySCF, 2 runs (17 to 42 atoms): 117 to 1,520 s each on 16 vCPUs (Intel Xeon).", "relaxation of the likeliest forms by B3LYP-D4 in C-PCM water, in PySCF (42 atoms): 5,446 s on 16 vCPUs (Intel Xeon).", "def2-TZVPD single points in PySCF, in four functionals in SMD water, and in ωB97M-V also in C-PCM and a vacuum, 3 runs (36 to 39 atoms): 936 to 1,244 s each on 16 vCPUs (AMD EPYC, Intel Xeon).", "def2-TZVPD single points in PySCF, in four functionals in SMD water, and in ωB97M-V also in C-PCM and a vacuum (33 atoms): 1,913 s on 8 vCPUs (AMD EPYC).", "vibrations by B3LYP-D4 in C-PCM water, in PySCF, 5 runs (33 to 39 atoms): 1,117 to 2,109 s each on 32 vCPUs (AMD EPYC, Intel Xeon).", "relaxation with outer waters by B3LYP-D4 in C-PCM water, in PySCF, 2 runs (69 to 75 atoms): 2,977 to 5,180 s each on 32 vCPUs (AMD EPYC, Intel Xeon).", "def2-TZVPD single points in PySCF, in three functionals in SMD water, 2 runs (69 to 75 atoms): 1,735 to 2,115 s each on 60 vCPUs (Intel Xeon)."]}